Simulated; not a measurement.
{"formula": "SrCaAuGa", "space_group": "Amm2", "property": "electric field gradients and quadrupole couplings", "method": {"name": "r²SCAN", "program": "dft", "known_error": "These runs use's own PAW data, which differ from the ground state's."}, "notes": ["The gradients are for atoms at rest. Vzz is the tensor's principal value of largest size. A coupling is the size of eQVzz/h, for the isotope's tabulated quadrupole moment Q (Stone, IAEA, INDC(NDS)-0833, 2021).", "Spin–orbit coupling is left out, which can move the gradients at and beside Au. In our tests it moved some heavy elements' by next to nothing, and Bi's in Bi₂Se₃ by over half."], "caution": "Some of these results are doubtful; see the notes after them.", "structure": {"cell": {"a": 4.507, "b": 4.332, "c": 11.534}, "sites": [["Sr", "2a", 0, 0, 0], ["Ca", "2b", 0.5, 0, 0.2867], ["Au", "2b", 0.5, 0, 0.5891], ["Ga", "2a", 0, 0, 0.7139]], "relaxed_in": "r²SCAN", "starting_structure": "a calculated one from the Alexandria database"}, "values": {"sites": {"Sr": {"Vzz_1e21_V_per_m2": -2.38, "asymmetry": 0.81, "isotope": "87Sr", "quadrupole_coupling_size_MHz": 17.6, "highest_NQR_line_MHz": 2.76}, "Ca": {"Vzz_1e21_V_per_m2": 1.13, "asymmetry": 0.63, "isotope": "43Ca", "quadrupole_coupling_size_MHz": 1.11, "highest_NQR_line_MHz": 0.229}, "Au": {"Vzz_1e21_V_per_m2": 33.2, "asymmetry": 0.44, "Vzz_axis": "along b", "isotope": "197Au", "quadrupole_coupling_size_MHz": 439, "highest_NQR_line_MHz": 226}, "Ga": {"Vzz_1e21_V_per_m2": 4.28, "asymmetry": 0.31, "isotope": "69Ga", "quadrupole_coupling_size_MHz": 17.7, "highest_NQR_line_MHz": 9.0}}}, "ground_state": {"method": "r²SCAN", "program": "dft", "energy_above_hull_meV_per_atom": 81, "magnetic_order": "none"}, "notes_on_the_results": {"notes": ["By Löwdin's projections in the DFT code, Au's d orbitals hold 9.64 electrons, and dxy + dx²−y² − (dxz + dyz)/2 − dz² is −0.04, with z along the axis of Vzz. These counts move charge from anions to cations, so they compare only between sites with like neighbours, and to about 0.03 electron. A positive imbalance makes Vzz more positive, but uneven p orbitals, which aren't counted, often outweigh it.", "The gradient at Au is less sure than the known error says. Those of linear gold(I) were 11 to 38% too small, and those of square-planar gold(III) up to 1.9 mm/s off, most of all where the measured one is near zero.", "At Sr, Ca and Ga, a coarser mesh of k-points may change the gradient by up to a quarter, or by 0.04 × 10²¹ V/m² where it is small.", "Where the asymmetry is near 1, Vzz's sign and axis say little."]}, "run_times": {"this_property": ["r²SCAN single point with electric field gradients (4 atoms, 9,000 k-points): 9.6 min on 4 vCPUs (Intel Xeon).", "r²SCAN single point with electric field gradients on a coarser k-mesh as a check (4 atoms, 3,600 k-points): 1.7 min on 4 vCPUs (Intel Xeon).", "r²SCAN single point (4 atoms, 1,944 k-points): 55 s on 4 vCPUs (AMD EPYC).", "Together these used 49 vCPU-minutes."]}}